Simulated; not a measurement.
{"formula": "AcMg2TaN4", "space_group": "Pmn2_1", "property": "band gap", "method": {"name": "HSE06, without phonons or spin–orbit coupling, but for the values that name the coupling", "program": "dft", "known_error": "In our tests on 150 semiconductors to which it gave 1 to 4 eV, HSE06 missed the measured gap by 0.3 eV on average, and was up to about 1 eV too narrow in ionic ones."}, "notes": ["The change that spin–orbit coupling makes to the gap is from HSE06 made self-consistent with it.", "Coordinates of k are in the reciprocal axes of the conventional cell."], "structure": {"cell": {"a": 7.595, "b": 5.827, "c": 5.576}, "sites": [["Mg", "4b", 0.2492, 0.171, 0], ["Ac", "2a", 0, 0.3091, 0.4876], ["Ta", "2a", 0, 0.7004, 0.0045], ["N", "2a", 0, 0.3647, 0.9615], ["N", "2a", 0, 0.7315, 0.3527], ["N", "4b", 0.2083, 0.842, 0.8681]], "relaxed_in": "r²SCAN", "starting_structure": "a calculated one from the Alexandria database"}, "values": {"band_gap_eV": 2.96, "gap_type": "indirect", "valence_top_at": "zone-boundary point k = (0, 0.5, 0)", "conduction_bottom_at": "Γ", "least_direct_gap_eV": 3.25, "least_direct_gap_at": "Γ", "band_gap_with_spin_orbit_eV": 2.91, "least_direct_gap_with_spin_orbit_eV": 3.13}, "ground_state": {"method": "r²SCAN", "program": "dft", "energy_above_hull_meV_per_atom": 6, "band_gap_eV": 2.41, "band_gap_with_spin_orbit_eV": 2.37, "magnetic_order": "none"}, "run_times": {"this_property": ["HSE06 single point (16 atoms, 32 k-points): 39 s on 16 vCPUs (Intel Xeon).", "HSE06 single point with band energies (16 atoms, 3×3×3 k-mesh, bands at 1 k-point): 14 s on 16 vCPUs (AMD EPYC).", "HSE06+SOC single point with band energies (16 atoms, 3×3×3 k-mesh, bands at 1 k-point): 9.5 min on 32 vCPUs (Intel Xeon).", "Together these used 5.3 vCPU-hours."]}}